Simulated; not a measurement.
{"formula": "Zr5Si3", "space_group": "P6_3/mcm", "property": "relaxed structure and ground state", "method": {"name": "r²SCAN", "program": "VASP 6.6.1", "in_general": "The crystal is relaxed with density functional theory in VASP, a plane-wave PAW code, using r²SCAN, a meta-GGA functional, with spin. DFT starts from a learned potential's guess (PET-MAD or PET-OMat) where that lies near the starting structure, and from the starting structure too where the guess goes far. A few collinear magnetic orders are tried wherever a moment survives, and the relaxation keeps the starting symmetry unless such an order lowers it. All this is at 0 K, for perfectly ordered crystals, without zero-point energy, spin–orbit coupling, a Hubbard U or long-range dispersion forces. VASP gives the energies, forces and stresses, and our own optimiser moves the atoms and the cell, with the stress corrected for the finite cutoff."}, "structure": {"cell": {"a": 7.997, "c": 5.572}, "sites": [["Zr", "4d", "1/3", "2/3", 0], ["Zr", "6g", 0.2543, 0, 0.25], ["Si", "6g", 0.6114, 0, 0.25]], "relaxed_in": "r²SCAN", "starting_structure": "a measured one from the Crystallography Open Database", "before_relaxation": {"space_group": "P6_3/mcm", "cell": {"a": 7.886, "c": 5.558}, "sites": [["Zr", "4d", "1/3", "2/3", 0], ["Zr", "6g", 0.25, 0, 0.25], ["Si", "6g", 0.61, 0, 0.25]]}}, "values": {"volume_Å3_per_atom": 19.29, "density_g_per_cm3": 5.81, "formation_energy_eV_per_atom": -0.865, "cohesive_energy_eV_per_atom": 6.17, "band_gap_eV": 0.0, "magnetic_order": "none"}, "measured": ["Measured at an unlisted temperature: a = 7.886 Å and c = 5.558 Å (Monatshefte für Chemie 84, 677, 1953; COD 1540890). The relaxed volume is 3.1% larger. In the measured cell, the relaxed fractional coordinates put every atom within 0.04 Å of its measured place."], "notes_on_the_results": {"notes": ["Relaxed Zr₅Si₃: space group P6_3/mcm, 16 atoms in the primitive cell, 19.29 Å³ per atom, 5.81 g/cm³", "Neighbours: Zr1 has 8 Zr (2 at 2.79 and 6 at 3.34 Å) and 6 Si at 2.84 Å. Zr2 has 5 Si (2 at 2.73, 1 at 2.86 and 2 at 2.99 Å) and 10 Zr (4 at 3.34, 4 at 3.45 and 2 at 3.52 Å). Si has 9 Zr at 2.73 to 2.99 Å. The shortest Si–Si distance is 3.31 Å.", "Formation energy: −0.865 eV per atom, from ω-Zr (space group P6/mmm, lower in r²SCAN than its usual form) and Si (space group Fd-3m).", "Cohesive energy: 6.17 eV per atom, from free atoms. The elements' own are Zr 5.68, Si 4.67. These all leave out spin–orbit coupling, which usually lowers a free atom's energy more than a bound one's, and so would probably lower the crystal's cohesive energy by up to about 0.07 eV per atom.", "Magnetism: no moments. No lower state came from starting with parallel spins.", "Band gap (r²SCAN): none, so it is a metal. The density of states at the Fermi level, averaged over about 0.1 eV, is 0.40 per eV per atom."]}, "run_times": {"this_calculation": ["VASP, r²SCAN single point, 4 runs (16 atoms): from 3.7 min (96 k-points, light settings) to 9.8 min (96 k-points, spin-polarised, light settings) on 4 vCPUs (Intel Xeon), summing to 27 min.", "The learned potential PET-OMat, finite-difference Hessian to precondition DFT's relaxation, 2 runs (16 atoms): 8 to 10 s each on 4 vCPUs (Intel Xeon).", "VASP, r²SCAN relaxation, 2 runs (16 atoms, 3 steps): 4.8 min (96 k-points) and 6.0 min (175 k-points) on 16 vCPUs (AMD EPYC).", "VASP, r²SCAN single point with band energies (16 atoms, 175 k-points, bands at 68 k-points): 5.4 min on 16 vCPUs (AMD EPYC).", "Together these used 6.2 vCPU-hours."]}}